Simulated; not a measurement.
{"formula": "KF", "space_group": "Fm-3m", "property": "Seebeck coefficient against doping and temperature", "of": {"carriers": "electrons"}, "method": {"name": "Boltzmann equation at a constant relaxation time, on r²SCAN's bands with spin–orbit coupling", "program": "Our DFT code and BoltzTraP2 26.3.1", "known_error": "In our only tests with gaps over 1 eV in r²SCAN, on three oxides and TiCoSb, whose gaps reach 2.2 eV, it fell short of all 14 measured coefficients, typically by a third."}, "notes": ["BoltzTraP2 interpolated the bands from 98 k-points that symmetry leaves distinct, and misses further points near the edges by about 1 meV.", "Each mass is that of one parabolic band with as many electrons and the same conductivity or Seebeck coefficient.", "While one sign of carrier conducts, the coefficient depends on how the relaxation time changes with energy, and not on its length. The second set of values has scattering in proportion to the density of states, which in doped crystals missed measurements by more, nearly always falling short, and sometimes had the wrong sign.", "The highest power factor is sought among the dopings of 10¹⁷ to 10²¹ per cm³ that give the coefficient the carriers' own sign, and leave the Fermi level within 0.5 eV of the gap.", "Doping only moves the Fermi level in the static crystal's bands, which is crude at 10²¹ per cm³. Phonon drag and polarons are left out, and whether the crystal can be so doped or so heated isn't calculated.", "The remaining notes are on the crystal's structure and ground state.", "The gap of a halide in r²SCAN is typically 25 to 35% too narrow, by our tests."], "caution": "Some of these results are doubtful; see the notes after them.", "values": {"net_doping_per_cm3": [1e+18, 1e+19, 1e+20, 1e+21], "seebeck_coefficient_microvolt_per_K": {"300 K": [-416, -224, -74, null], "600 K": [-506, -310, -133, null], "900 K": [-559, -362, -176, null]}, "seebeck_coefficient_with_scattering_by_density_of_states_microvolt_per_K": {"300 K": [-368, -181, -50, null], "600 K": [-459, -264, -97, null], "900 K": [-511, -315, -135, null]}, "conductivity_over_relaxation_time_1e18_per_ohm_m_s": {"300 K": [0.051, 0.51, 5.0, null], "600 K": [0.05, 0.5, 4.9, null], "900 K": [0.049, 0.49, 4.9, null]}, "fermi_level_above_the_conduction_band_bottom_eV": {"300 K": [-0.06, 0.01, 0.14, null], "600 K": [-0.17, -0.05, 0.12, null], "900 K": [-0.31, -0.13, 0.1, null]}, "conductivity_mass_in_electron_masses": {"300 K": [0.55, 0.55, 0.57, null], "600 K": [0.56, 0.56, 0.57, null], "900 K": [0.57, 0.57, 0.58, null]}, "seebeck_mass_in_electron_masses": {"300 K": [0.55, 0.55, 0.55, null], "600 K": [0.55, 0.55, 0.55, null], "900 K": [0.55, 0.55, 0.56, null]}, "highest_power_factor_over_relaxation_time_1e10_W_per_m_K2_s": {"300 K": 3.1, "600 K": 8.7, "900 K": 16}, "doping_at_that_power_factor_per_cm3": {"300 K": 4e+19, "600 K": 1e+20, "900 K": 2e+20}, "seebeck_coefficient_at_that_power_factor_microvolt_per_K": {"300 K": -129, "600 K": -133, "900 K": -133}, "gap_of_these_bands_eV": 6.89}, "structure": {"cell": {"a": 5.318}, "sites": [["K", "4a", 0, 0, 0], ["F", "4b", 0.5, 0.5, 0.5]], "relaxed_in": "r²SCAN", "starting_structure": "a measured one from the Crystallography Open Database"}, "ground_state": {"method": "r²SCAN", "program": "our DFT code", "energy_above_hull_meV_per_atom": 0, "magnetic_order": "none"}, "notes_on_the_results": {"notes": ["The bands have a gap of 6.89 eV, against a gap of 6.91 eV without spin–orbit coupling.", "Within 0.3 eV of their bottom, the conduction bands have minima at Γ (one valley).", "A null Seebeck coefficient at one doping is where the Fermi level would lie over 0.5 eV beyond the gap, which wasn't calculated.", "The remaining notes are on the crystal's structure and ground state.", "Only estimates put some other structures of this formula higher, so one may still be lower. They rest partly on a stored DFT result in ABINIT's r²SCAN, shifted by a fit to the scale of our DFT code's r²SCAN, and partly on a structure that a learned potential relaxed, and DFT didn't."]}, "run_times": {"this_property": ["Our DFT code, r²SCAN+SOC single point with band energies, 3 runs (2 atoms, 6×6×6 k-mesh): from 5 s (bands at 45 k-points) to 6 s (bands at 73 k-points) on 4 vCPUs, summing to 16 s.", "BoltzTraP2, band interpolation and Boltzmann transport (2 atoms, 4 bands, 98 irreducible k-points): 8 s on 4 vCPUs (AMD EPYC).", "BoltzTraP2, band interpolation and search for valleys (2 atoms, 4 bands, 98 irreducible k-points): 4 s on 4 vCPUs (AMD EPYC).", "Together these used 1.9 vCPU-minutes."]}}